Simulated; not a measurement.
{"material": "amorphous SiO₂/largely crystalline HfO₂ with an oxide layer of 50% Ce and 50% Sr", "family": "dipole layers between amorphous silica and largely crystalline hafnia", "design": {"dopant": "Sr", "codopant": "Ce", "share": 50}, "added_cations_1e14_per_cm2": {"Ce": 3.63, "Sr": 3.63}, "method": "Learned potentials made this structure. NEP89 quenched the two films, and PET-MAD relaxed them, and then, with every mass set to 25 u, melted the middle of the stack at 5000 K, held it at 3200 K for 4.5 ps, cooled it to 1400 K in 9 ps and then to 100 K, and relaxed it. r²SCAN at 500 eV (PAW, Γ point, dipole correction) then relaxed it for up to 12 steps, towards 0.12 eV/Å. Atoms tagged 0 stayed where the potentials put them, and those tagged 2 moved as one body. The undoped stacks' and crystalline oxides' values were calculated beforehand in the DFT code, with the same PAW files. A threshold shift is the vacuum step of a blank, which is the same stack with a layer of HfO₂, less this stack's.", "check_against_measurements": "This method missed its check: for six elements, differences between mean shifts were 0.32 V off, where 0.25 was allowed and predicting no change gives 0.44. That supports a large change's direction, and not its size. The other quantities are unchecked. No measured shift was compared for Ce. Measured with Sr alone, in other stacks: the most negative of five caps of unknown dose (Kirsch et al., Applied Physics Letters, 2008), whose shifts were 0.25 to 0.6 V in size (Sivasubramani et al., VLSI Symposium 2007).", "limits": "There is no silicon channel, gate metal or fixed charge, and the layer was put at the interface by hand. The potentials have no explicit long-range electrostatics. PET-MAD's energies favour large dipoles more than r²SCAN's do, so it probably exaggerates differences between layers. The slab's free faces can set its gap. The melt's height is fixed by an assumed volume for each oxide, which the added thickness mostly repeats.", "note": "This is one small glass. Its step scatters from glass to glass by 0.6 to 1.2 V, depending on the layer, so only the mean of many is a prediction. A state's shares are as the DFT code divides it among the atoms, and another division would give other shares.", "zero_of_the_shifts": "The blank only adds HfO₂ to HfO₂, which should shift nothing, yet its vacuum step lies 0.26 ± 0.05 V from that of the stack with no layer, for an unknown cause. So the zero of these shifts is unsure by about that much, and those from the blank were mostly more negative than the measured ones.", "threshold_shift_of_all_cells_V": {"mean": -0.709, "standard_error": 0.071, "cells": 123, "mean_from_the_stack_with_no_layer": -0.44}, "r2SCAN": {"vacuum_step_hafnia_less_silica_eV": -1.538, "slab_gap_eV": 1.562, "highest_filled_state_shares": {"O": 0.94, "Si": 0.03, "Hf": 0.01, "Sr": 0.01, "Ce": 0.0}, "lowest_empty_state_shares": {"O": 0.05, "Si": 0.0, "Hf": 0.0, "Sr": 0.0, "Ce": 0.95}, "threshold_shift_V": 0.038, "largest_force_left_eV_per_angstrom": 0.11, "dopants": {"Ce": {"effective_coordination_number": 5.46, "oxygen_bond_angstrom": 2.232, "share_of_its_oxygens_on_Si": 0.14, "share_of_its_oxygens_on_Hf": 0.81}, "Sr": {"effective_coordination_number": 6.08, "oxygen_bond_angstrom": 2.555, "share_of_its_oxygens_on_Si": 0.74, "share_of_its_oxygens_on_Hf": 0.43}}, "Si_O_Si_bridges": 42, "oxygens_on_one_Si": 12, "O_O_bonds": 0}, "structure_from_the_learned_potentials": {"cell_angstrom": [10.5, 10.5, 29.0], "elements": "O Si O O O O Si O O O Si O O O Si O O Si O Si O Si O O O Si O Si Si O Si Si O O O O Si O O O O O Si O O O O O Si Si Si Si O O O O O O O O Si O O Si Si Si O O Si O Si O O Hf O Hf Hf Hf Hf O Hf O Hf Hf O O Hf O Hf O Hf O Hf O O Hf O O O Hf O Hf O O O O O O O O O O Hf O O O O O O O O O O O Hf Hf Hf O Hf O O Hf O O O O Hf O Hf O Hf O O O Sr Ce O O O Sr O Sr O Ce O Sr O Ce O O O O Ce O", "tags": "01010000100110100100010101110100001000111101111011010101101111101001001111221122122112121211222211111221222112212122211112221221111212111222212111111111111111111111", "positions_angstrom": [[2.121, 7.28, 5.13], [6.323, 8.631, 9.886], [10.264, 1.556, 7.865], [4.641, 3.339, 13.08], [2.691, 8.242, 7.619], [8.355, 8.876, 6.684], [4.831, 10.38, 6.014], [0.05, 10.174, 5.904], [8.132, 0.941, 11.765], [6.27, 8.581, 8.252], [0.687, 0.964, 6.641], [1.707, 4.811, 10.212], [1.082, 2.389, 10.005], [10.127, 7.461, 5.501], [0.986, 6.101, 10.825], [0.096, 8.623, 7.917], [5.405, 4.219, 6.28], [6.09, 5.577, 9.92], [1.073, 3.748, 7.47], [0.381, 2.865, 8.624], [3.674, 9.359, 5.435], [8.986, 4.462, 10.412], [3.021, 3.514, 5.607], [4.214, 6.238, 13.349], [0.8, 4.905, 5.146], [5.738, 2.971, 14.258], [8.69, 8.631, 15.424], [4.795, 3.138, 11.48], [0.868, 6.426, 5.714], [5.446, 4.479, 10.904], [1.425, 3.586, 5.894], [3.498, 0.993, 8.236], [4.831, 1.484, 5.54], [4.603, 10.494, 7.606], [7.762, 9.197, 10.361], [6.742, 6.724, 6.523], [9.913, 8.779, 6.455], [4.023, 2.496, 7.838], [3.338, 0.633, 9.768], [8.324, 1.247, 16.448], [10.131, 9.648, 11.578], [7.625, 5.092, 9.867], [6.857, 8.356, 6.766], [3.313, 2.986, 10.949], [9.44, 1.774, 13.94], [9.609, 3.742, 9.137], [6.058, 7.109, 10.442], [1.055, 6.288, 7.332], [1.794, 3.418, 11.065], [8.588, 9.866, 11.6], [1.317, 7.613, 8.222], [8.625, 8.025, 13.905], [0.813, 2.128, 5.492], [3.924, 6.273, 16.055], [2.126, 0.716, 7.384], [3.436, 0.145, 12.335], [5.396, 1.658, 11.146], [6.137, 9.443, 5.77], [8.903, 3.47, 11.746], [1.331, 7.348, 9.82], [4.342, 0.364, 11.037], [9.889, 5.718, 10.958], [1.361, 3.54, 12.612], [5.452, 5.758, 6.893], [8.436, 2.191, 12.709], [3.242, 7.932, 6.102], [4.287, 6.706, 6.286], [5.196, 9.55, 10.59], [4.372, 2.923, 6.295], [5.309, 5.519, 8.5], [9.493, 2.134, 15.636], [1.546, 6.457, 12.266], [0.959, 9.67, 19.933], [0.886, 5.71, 18.115], [2.658, 3.444, 21.849], [4.408, 4.858, 22.335], [4.338, 0.789, 18.608], [9.474, 3.344, 19.746], [4.408, 10.106, 22.348], [6.163, 5.97, 22.054], [6.21, 8.759, 19.719], [9.657, 3.441, 21.853], [0.908, 4.856, 22.335], [0.941, 0.385, 17.857], [5.217, 1.599, 14.86], [2.658, 0.718, 22.052], [9.765, 8.382, 19.597], [4.407, 8.732, 23.82], [0.117, 7.905, 15.87], [7.904, 3.483, 23.808], [3.208, 8.332, 16.271], [4.782, 7.532, 19.155], [9.659, 2.19, 23.437], [2.657, 8.692, 21.865], [4.405, 3.486, 23.806], [0.909, 10.104, 22.348], [7.834, 4.632, 20.205], [0.434, 1.562, 16.218], [0.911, 4.193, 20.118], [4.285, 4.282, 16.795], [3.161, 9.821, 17.82], [7.91, 4.856, 22.338], [0.908, 6.29, 23.866], [8.029, 9.949, 20.19], [4.409, 1.047, 23.865], [6.155, 3.446, 21.851], [6.156, 8.694, 21.865], [0.751, 6.949, 19.826], [2.972, 3.824, 15.34], [0.909, 1.046, 23.867], [0.911, 3.485, 23.806], [4.54, 2.108, 20.124], [2.659, 7.437, 23.444], [6.232, 10.274, 18.204], [7.914, 6.29, 23.868], [9.658, 0.713, 22.057], [6.16, 0.719, 22.054], [4.907, 8.703, 15.315], [10.022, 1.628, 18.886], [7.823, 7.499, 19.474], [2.167, 7.316, 17.725], [9.66, 5.968, 22.05], [9.656, 8.69, 21.863], [4.408, 6.291, 23.864], [6.003, 3.525, 19.74], [7.907, 10.104, 22.35], [6.159, 2.194, 23.435], [2.337, 1.594, 18.797], [2.788, 3.345, 19.754], [7.586, 2.259, 19.385], [9.207, 3.688, 15.674], [2.659, 2.195, 23.434], [4.685, 2.462, 17.57], [2.657, 5.97, 22.05], [6.827, 6.878, 16.501], [9.662, 9.737, 18.06], [8.199, 0.624, 18.417], [7.909, 1.045, 23.87], [9.66, 7.436, 23.444], [0.909, 8.732, 23.82], [6.16, 7.439, 23.446], [9.852, 7.198, 17.713], [7.904, 8.73, 23.822], [4.329, 4.648, 20.266], [2.721, 1.8, 14.09], [2.427, 5.608, 14.243], [2.08, 7.84, 14.718], [0.713, 5.896, 15.936], [9.672, 4.576, 18.223], [6.708, 10.303, 15.262], [7.153, 2.844, 13.455], [1.635, 8.876, 12.371], [7.768, 6.665, 13.699], [7.819, 5.866, 17.925], [1.236, 9.491, 16.327], [9.622, 4.985, 13.781], [4.46, 9.901, 20.239], [5.728, 6.675, 14.684], [7.934, 9.196, 13.004], [5.978, 4.688, 18.089], [10.178, 7.584, 13.806], [2.627, 4.53, 18.092], [2.792, 8.171, 19.646], [5.769, 4.264, 15.251]]}, "structure_after_r2SCAN": {"cell_angstrom": [10.5, 10.5, 29.0], "elements": "O Si O O O O Si O O O Si O O O Si O O Si O Si O Si O O O Si O Si Si O Si Si O O O O Si O O O O O Si O O O O O Si Si Si Si O O O O O O O O Si O O Si Si Si O O Si O Si O O Hf O Hf Hf Hf Hf O Hf O Hf Hf O O Hf O Hf O Hf O Hf O O Hf O O O Hf O Hf O O O O O O O O O O Hf O O O O O O O O O O O Hf Hf Hf O Hf O O Hf O O O O Hf O Hf O Hf O O O Sr Ce O O O Sr O Sr O Ce O Sr O Ce O O O O Ce O", "tags": "01010000100110100100010101110100001000111101111011010101101111101001001111221122122112121211222211111221222112212122211112221221111212111222212111111111111111111111", "positions_angstrom": [[2.121, 7.28, 5.13], [6.386, 8.702, 9.871], [10.264, 1.556, 7.865], [4.763, 3.304, 12.912], [2.691, 8.242, 7.619], [8.355, 8.876, 6.684], [4.831, 10.38, 6.014], [0.05, 10.174, 5.904], [8.475, 1.277, 11.342], [6.27, 8.581, 8.252], [0.687, 0.964, 6.641], [1.76, 4.908, 10.068], [1.245, 2.441, 9.924], [10.127, 7.461, 5.501], [1.054, 6.164, 10.734], [0.096, 8.623, 7.917], [5.405, 4.219, 6.28], [6.21, 5.663, 9.84], [1.073, 3.748, 7.47], [0.381, 2.865, 8.624], [3.674, 9.359, 5.435], [8.993, 4.636, 10.297], [3.021, 3.514, 5.607], [4.494, 6.397, 12.937], [0.8, 4.905, 5.146], [5.839, 3.057, 14.132], [9.067, 9.005, 15.236], [4.98, 3.196, 11.313], [0.868, 6.426, 5.714], [5.828, 4.49, 10.883], [1.425, 3.586, 5.894], [3.498, 0.993, 8.236], [4.831, 1.484, 5.54], [4.603, 10.494, 7.606], [7.796, 9.378, 10.269], [6.742, 6.724, 6.523], [9.913, 8.779, 6.455], [4.023, 2.496, 7.838], [3.365, 0.636, 9.779], [8.682, 1.634, 16.091], [10.316, 9.823, 11.109], [7.758, 5.328, 9.558], [6.857, 8.356, 6.766], [3.565, 3.262, 10.617], [9.704, 2.059, 13.617], [9.625, 3.7, 9.192], [6.172, 7.17, 10.442], [1.055, 6.288, 7.332], [2.015, 3.515, 10.89], [8.807, 10.162, 11.291], [1.317, 7.613, 8.222], [9.016, 8.527, 13.68], [0.813, 2.128, 5.492], [4.377, 6.689, 15.678], [2.126, 0.716, 7.384], [3.587, 0.346, 12.332], [5.526, 1.701, 10.957], [6.137, 9.443, 5.77], [8.744, 3.842, 11.73], [1.43, 7.448, 9.814], [4.45, 0.441, 10.998], [9.952, 5.861, 10.793], [1.652, 3.623, 12.444], [5.452, 5.758, 6.893], [8.56, 2.383, 12.498], [3.242, 7.932, 6.102], [4.287, 6.706, 6.286], [5.226, 9.561, 10.608], [4.372, 2.923, 6.295], [5.309, 5.519, 8.5], [9.789, 2.532, 15.253], [1.523, 6.501, 12.206], [1.444, 10.087, 19.457], [1.329, 6.102, 17.723], [3.142, 3.83, 21.373], [4.893, 5.244, 21.859], [4.819, 1.204, 18.209], [9.943, 3.74, 19.291], [4.892, 10.491, 21.872], [6.647, 6.356, 21.579], [6.664, 9.134, 19.245], [10.141, 3.826, 21.377], [1.392, 5.241, 21.859], [1.413, 0.815, 17.409], [5.26, 1.87, 15.028], [3.142, 1.104, 21.576], [10.215, 8.769, 19.148], [4.891, 9.117, 23.344], [0.618, 8.403, 15.567], [8.389, 3.868, 23.332], [3.695, 8.75, 15.78], [5.226, 7.957, 18.61], [10.143, 2.575, 22.961], [3.142, 9.078, 21.389], [4.889, 3.872, 23.33], [1.394, 10.489, 21.872], [8.331, 5.018, 19.726], [0.764, 2.046, 15.821], [1.393, 4.592, 19.648], [4.782, 4.815, 16.474], [3.655, 10.21, 17.385], [8.394, 5.242, 21.862], [1.392, 6.676, 23.39], [8.524, 10.303, 19.725], [4.893, 1.433, 23.389], [6.64, 3.831, 21.375], [6.64, 9.079, 21.389], [1.249, 7.365, 19.411], [3.38, 4.159, 15.17], [1.393, 1.431, 23.391], [1.395, 3.87, 23.33], [4.959, 2.419, 19.829], [3.143, 7.822, 22.968], [6.694, 10.675, 17.77], [8.398, 6.675, 23.393], [10.142, 1.098, 21.581], [6.645, 1.104, 21.579], [5.373, 8.994, 14.761], [10.498, 1.992, 18.472], [8.268, 7.899, 18.979], [2.43, 7.852, 17.17], [10.144, 6.354, 21.575], [10.141, 9.075, 21.388], [4.893, 6.677, 23.388], [6.459, 3.887, 19.253], [8.391, 10.489, 21.874], [6.643, 2.579, 22.96], [2.844, 2.042, 18.229], [3.306, 3.747, 19.292], [8.076, 2.639, 18.953], [9.425, 4.071, 15.248], [3.144, 2.58, 22.958], [5.23, 3.126, 17.57], [3.141, 6.356, 21.574], [7.265, 7.046, 15.876], [10.188, 10.106, 17.57], [8.687, 1.001, 18.018], [8.393, 1.43, 23.394], [10.144, 7.822, 22.968], [1.393, 9.117, 23.344], [6.644, 7.825, 22.97], [10.284, 7.578, 17.358], [8.388, 9.116, 23.346], [4.827, 5.038, 19.805], [2.76, 1.977, 14.075], [2.78, 5.859, 14.009], [2.507, 8.162, 14.341], [1.048, 6.29, 15.542], [10.167, 4.929, 17.742], [7.04, 10.702, 14.945], [7.19, 2.48, 13.374], [1.834, 9.071, 11.963], [8.22, 7.169, 13.279], [8.325, 6.26, 17.406], [1.773, 10.083, 15.745], [9.966, 5.454, 13.47], [4.924, 10.285, 19.764], [6.116, 6.975, 14.094], [8.292, 9.733, 12.843], [6.491, 5.219, 17.696], [10.593, 8.218, 13.543], [3.119, 5.08, 17.731], [3.232, 8.602, 19.153], [6.1, 4.498, 14.842]]}, "run_times": ["melt and quench of 2 cells with the learned potential PET-MAD, 64 runs (164 atoms): 2,319 to 6,924 s each on 4 vCPUs (AMD EPYC, Intel Xeon).", "r²SCAN relaxation, 128 runs (164 atoms): 512 to 8,379 s each on 16 vCPUs (AMD EPYC, Intel Xeon).", "HSE06 single point, 4 runs (164 atoms): 915 to 1,430 s each on 16 vCPUs (Intel Xeon)."]}